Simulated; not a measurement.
{"subject": "Diffusion of Cl as an interstitial along the Σ13 (510)[001] symmetric tilt boundary of TiN (rock salt)", "series": ["Interstitials diffusing along the Σ13 (510)[001] symmetric tilt boundary of TiN (rock salt), in which the moving element changes", "Diffusion of Cl as an interstitial along grain boundaries of TiN (rock salt), in which the boundary changes"], "method": "Plane-wave PAW r²SCAN, at a cutoff of 510 eV, with no spin–orbit coupling, zero-point energy, tunnelling or entropy. The periodic cell has 232 sites and one defect, 8.5 Å from its images. Its size is fixed, as are the atoms at its second boundary, 13.3 Å away. The perfect crystal's cell has 128 sites, and meshes that are about as dense. The perfect crystal's lowest form was also relaxed in r²SCAN in a cell of 432 sites. That changes its lowest energy by -0.20 eV in r²SCAN, and the segregation energies count from there. PBEsol and RPBE take r²SCAN's change. The perfect crystal's barriers are still the smaller cell's. A learned potential proposed the defect's forms and the hops between them, some of several atoms at once, within about 4.5 Å of the boundary. An optimiser of ours then relaxed on r²SCAN's forces the forms that might be lowest, and the forms and saddles of the lowest routes, aiming at 0.03 eV/Å, on 4 k-points and with a Gaussian smearing of 0.25 eV. Those runs had no spin. For some lesser hop it found only a path that stays under the route's top, and no saddle. Hops in which atoms pass from site to site in a ring round the cell were left out. Each relaxed hop was traced from end to end, in steps that move no atom by more than about 1 Å, so a short one may have no points but its ends and its top. No frequencies were calculated. Each energy is a single point on 24 k-points, with a search for lower electronic states, extrapolated from a smearing of 0.15 eV. There the program solves a few k-points and interpolates to the rest, and the search's trials take a coarser mesh. The other methods are such single points on r²SCAN's deciding structures, on 24 k-points, scaled to their own volume of TiN: PBEsol (480 eV, lengths × 0.9931) and RPBE (480 eV, lengths × 1.01). Lengths, charges and moments are r²SCAN's. A route is a chain of hops that carries Cl on without end, at least partly along the named direction, and its migration barrier is its highest point over that defect's lowest form. Each migration barrier counts from the lowest state in its own cell, so where the boundary binds the mover it can have a higher one than the crystal and still carry more.", "known_errors": "In random cases without a gap, a second search, twice as hard and on another potential, changed the easiest direction's value by 0.03 eV on average (2% of the mean value), and by over 0.1 eV in 4 of 32, and the other direction's by 0.02 eV on average (1% of the mean value), and by over 0.1 eV in 3 of 32. In tests, mostly of metals' grain boundaries, a new search in a cell of about twice the area changed the easiest direction's value by 0.15 eV on average (8% of the mean value), and by over 0.1 eV in 7 of 12, and the other direction's by 0.13 eV on average (6% of the mean value), and by over 0.1 eV in 3 of 11. One ordered boundary or interface at 0 K isn't a real one, which is more disordered and has many routes. ", "lab_check": "Too few measurements could be compared to pass or fail our migration barriers in conducting compounds. The mean error of r²SCAN was 1.56 eV for 3 loosely measured activation energies of guests in films of TiN (205% of their size, with all of ours too high). Such measurements disagree widely, and a film may have open gaps between its grains.", "clean_boundary": {"method": "r²SCAN", "crystal": "rock salt", "sigma": 13, "disorientation_deg": 22.62, "energy_J_m2": 2.165, "excess_volume_A": 1.24, "work_of_separation_J_m2": 1.45, "roomiest_hole_radius_A": 2.83, "roomiest_hole_radius_in_the_bulk_A": 1.83, "repeat_in_coincidence_cells": 1, "found_by": "A search of 475 trials on interatomic potentials, ranked by the learned PET-MAD, varied the grains' slide, the boundary's number of atoms and its repeat, at the crystal's composition. r²SCAN relaxed the lowest candidates, and this is the lowest of those that ended soundly, or the simplest that ties with it."}, "doubts": ["Some of these results are doubtful; see the notes after them."], "in_the_perfect_crystal": [{"defect": "Cl as an interstitial", "searched": {"PET-MAD": {"starts": 22, "forms": 5, "paths": 377}, "r²SCAN": {"forms": 5, "paths": 12, "further_tops_looked_at": 3}}, "forms": [{"form": "A", "Cl": {"neighbours_A": {"Ti": [2.32, 2.32, 2.36, 2.36, 2.45, 2.45], "N": [2.36]}, "next_atom_beyond_those_A": 2.9, "Voronoi_volume_A3": 12.0, "Bader_charge_e": -0.83}, "antisites": ["Cl on N"], "atoms_between_sites": ["N"], "over_the_lowest_form_eV": {"r²SCAN": 0.0}}, {"form": "B", "Cl": {"neighbours_A": {"Ti": [2.35, 2.37, 2.37, 2.38, 2.4, 2.41]}, "next_atom_beyond_those_A": 2.68, "Voronoi_volume_A3": 12.4, "Bader_charge_e": -0.86}, "antisites": ["Cl on N"], "over_the_lowest_form_eV": {"r²SCAN": 0.08}}, {"form": "C", "Cl": {"neighbours_A": {"Ti": [2.24, 2.24, 2.24], "N": [2.24]}, "next_atom_beyond_those_A": 2.5, "Voronoi_volume_A3": 11.6, "Bader_charge_e": -0.81}, "antisites": ["Cl on N"], "atoms_between_sites": ["N"], "host_atoms_well_off_their_sites": 1, "over_the_lowest_form_eV": {"r²SCAN": 0.93}}, {"form": "D", "Cl": {"neighbours_A": {"N": [1.6]}, "next_atom_beyond_those_A": 2.19, "Voronoi_volume_A3": 10.2, "Bader_charge_e": -0.32}, "antisites": ["Cl on N"], "atoms_between_sites": ["N"], "host_atoms_well_off_their_sites": 1, "over_the_lowest_form_eV": {"r²SCAN": 2.29}}, {"form": "E", "Cl": {"neighbours_A": {"Ti": [2.16, 2.16, 2.16, 2.16], "N": [2.22, 2.22, 2.22, 2.22]}, "next_atom_beyond_those_A": 3.54, "Voronoi_volume_A3": 9.0, "Bader_charge_e": -0.62}, "over_the_lowest_form_eV": {"r²SCAN": 2.68}}], "main_hops": [{"hop": 1, "between_forms": ["A", "C"], "atoms_that_move_A": [["N", 1.31]], "N_at_the_top": {"neighbours_A": {"N": [1.73, 2.25, 2.25], "Ti": [1.86, 1.9, 1.9, 2.23], "Cl": [2.3]}, "next_atom_beyond_those_A": 3.21, "Voronoi_volume_A3": 7.3, "Bader_charge_e": -1.12}, "top_over_its_two_ends_eV": {"r²SCAN": [1.4, 0.48]}, "top_over_the_lowest_form_eV": {"r²SCAN": 1.4}}, {"hop": 2, "between_forms": ["C", "D"], "atoms_that_move_A": [["N", 0.88]], "N_at_the_top": {"neighbours_A": {"Cl": [1.7], "Ti": [1.94, 1.94, 1.94]}, "next_atom_beyond_those_A": 2.33, "Voronoi_volume_A3": 8.1, "Bader_charge_e": -1.13}, "top_over_its_two_ends_eV": {"r²SCAN": [1.38, 0.02]}, "top_over_the_lowest_form_eV": {"r²SCAN": 2.31}}, {"hop": 3, "between_forms": ["E", "D"], "atoms_that_move_A": [["Cl", 1.22]], "Cl_at_the_top": {"neighbours_A": {"N": [2.04, 2.36, 2.36, 2.36], "Ti": [2.14, 2.14, 2.14, 2.33]}, "next_atom_beyond_those_A": 3.09, "Voronoi_volume_A3": 9.8, "Bader_charge_e": -0.65}, "top_over_its_two_ends_eV": {"r²SCAN": [0.13, 0.53]}, "top_over_the_lowest_form_eV": {"r²SCAN": 2.81}}], "lowest_route_in_any_direction": {"hops_in_a_repeat": 8, "repeat_A": 3.0, "highest_hop": 3, "migration_barrier_eV": {"r²SCAN": 2.81, "PBEsol": 2.86, "RPBE": 2.58}}}], "at_the_boundary": [{"defect": "Cl as an interstitial", "searched": {"PET-MAD": {"starts": 86, "forms": 100, "paths": 268}, "r²SCAN": {"forms": 16, "paths": 6, "further_tops_looked_at": 27}}, "forms": [{"form": "A", "Cl": {"height_A": 0.19, "neighbours_A": {"Ti": [2.4, 2.65], "N": [2.81, 2.91, 2.92]}, "next_atom_beyond_those_A": 3.16, "Voronoi_volume_A3": 23.3, "Bader_charge_e": -0.75}, "over_the_lowest_form_eV": {"r²SCAN": 0.0}}, {"form": "B", "Cl": {"height_A": 0.0, "neighbours_A": {"Ti": [2.8, 2.82, 2.89, 2.9], "N": [2.86, 2.87, 2.9, 2.91]}, "next_atom_beyond_those_A": 3.34, "Voronoi_volume_A3": 24.3, "Bader_charge_e": -0.77}, "over_the_lowest_form_eV": {"r²SCAN": 0.08}}, {"form": "C", "Cl": {"height_A": 0.98, "neighbours_A": {"Ti": [2.35, 2.36, 2.51, 2.53, 2.62, 2.73], "N": [2.85, 2.87]}, "next_atom_beyond_those_A": 3.04, "Voronoi_volume_A3": 14.3, "Bader_charge_e": -0.87, "moment_muB": 0.03}, "antisites": ["Cl on N"], "atoms_between_sites": ["N", "Ti"], "host_atoms_well_off_their_sites": 2, "over_the_lowest_form_eV": {"r²SCAN": 5.78}}, {"form": "D", "Cl": {"height_A": 0.91, "neighbours_A": {"Ti": [2.36, 2.37, 2.41, 2.45, 2.56, 2.63]}, "next_atom_beyond_those_A": 2.93, "Voronoi_volume_A3": 13.7, "Bader_charge_e": -0.87, "moment_muB": 0.02}, "antisites": ["Cl on N"], "atoms_between_sites": ["N"], "host_atoms_well_off_their_sites": 1, "over_the_lowest_form_eV": {"r²SCAN": 6.64}}, {"form": "E", "Cl": {"height_A": 0.06, "neighbours_A": {"N": [2.29, 2.52, 2.53, 2.55], "Ti": [2.29, 2.34, 2.34, 2.42]}, "next_atom_beyond_those_A": 3.32, "Voronoi_volume_A3": 15.1, "Bader_charge_e": -0.69}, "atoms_between_sites": ["Cl", "N"], "host_atoms_well_off_their_sites": 1, "over_the_lowest_form_eV": {"r²SCAN": 8.01}}, {"form": "F", "Cl": {"height_A": 1.06, "neighbours_A": {"Ti": [2.37, 2.38, 2.41, 2.44, 2.45, 2.75], "N": [2.63, 2.69, 2.74, 2.86]}, "next_atom_beyond_those_A": 3.06, "Voronoi_volume_A3": 13.1, "Bader_charge_e": -0.87, "moment_muB": 0.0}, "antisites": ["Cl on N"], "atoms_between_sites": ["N", "N", "Ti"], "host_atoms_well_off_their_sites": 3, "over_the_lowest_form_eV": {"r²SCAN": 8.59}}], "main_hops": [{"hop": 1, "between_forms": ["A", "A"], "atoms_that_move_A": [["Cl", 2.15]], "Cl_at_the_top": {"height_A": 0.07, "neighbours_A": {"Ti": [2.6, 2.92, 3.02, 3.12, 3.14], "N": [2.81, 2.87, 2.92, 3.12, 3.17, 3.3]}, "next_atom_beyond_those_A": 3.45, "Voronoi_volume_A3": 24.1, "Bader_charge_e": -0.78}, "top_over_its_two_ends_eV": {"r²SCAN": [0.1, 0.1]}, "top_over_the_lowest_form_eV": {"r²SCAN": 0.1}}, {"hop": 2, "between_forms": ["C", "D"], "atoms_that_move_A": [["N", 1.64], ["Ti", 0.86]], "N_at_the_top": {"height_A": 0.44, "neighbours_A": {"N": [1.76], "Ti": [1.95, 2.05, 2.15]}, "next_atom_beyond_those_A": 2.64, "Voronoi_volume_A3": 14.1, "Bader_charge_e": -1.14, "moment_muB": 0.0}, "top_over_its_two_ends_eV": {"r²SCAN": [1.26, 0.4]}, "top_over_the_lowest_form_eV": {"r²SCAN": 7.04}}, {"hop": 3, "between_forms": ["B", "E"], "atoms_that_move_A": [["Cl", 3.98], ["N", 2.16]], "Cl_at_the_top": {"height_A": 0.07, "neighbours_A": {"N": [2.29, 2.52, 2.53, 2.55], "Ti": [2.29, 2.34, 2.34, 2.42]}, "next_atom_beyond_those_A": 3.32, "Voronoi_volume_A3": 15.1, "Bader_charge_e": -0.69}, "top": "Its higher end, as no barrier was found between the two.", "top_over_its_two_ends_eV": {"r²SCAN": [7.94, 0.0]}, "top_over_the_lowest_form_eV": {"r²SCAN": 8.02}}, {"hop": 4, "between_forms": ["E", "C"], "atoms_that_move_A": [["N", 2.95], ["Cl", 2.12], ["Ti", 1.11]], "Cl_at_the_top": {"height_A": 0.26, "neighbours_A": {"Ti": [2.24, 2.26, 2.29, 2.77], "N": [2.51, 2.55, 2.58, 2.63]}, "next_atom_beyond_those_A": 3.03, "Voronoi_volume_A3": 14.3, "Bader_charge_e": -0.81, "moment_muB": 0.0}, "top_over_its_two_ends_eV": {"r²SCAN": [0.55, 2.78]}, "top_over_the_lowest_form_eV": {"r²SCAN": 8.56}}, {"hop": 5, "between_forms": ["F", "A"], "atoms_that_move_A": [["Cl", 4.84], ["N", 2.25], ["N", 1.88], ["Ti", 0.99]], "Cl_at_the_top": {"height_A": 0.43, "neighbours_A": {"Ti": [2.36, 2.56, 2.66, 2.67, 2.74, 2.89, 3.08], "N": [2.55, 2.56, 2.8, 2.83, 2.98, 3.03]}, "next_atom_beyond_those_A": 3.42, "Voronoi_volume_A3": 15.2, "Bader_charge_e": -0.85, "moment_muB": 0.0}, "top_over_its_two_ends_eV": {"r²SCAN": [0.83, 9.41]}, "top_over_the_lowest_form_eV": {"r²SCAN": 9.41}}], "lowest_route_along_[001]": {"hops_in_a_repeat": 2, "repeat_A": {"[001]": 4.23, "[1-50]": 0.0}, "highest_hop": 1, "migration_barrier_eV": {"r²SCAN": 0.1, "PBEsol": 0.1, "RPBE": 0.11}}, "lowest_route_along_[1-50]": {"hops_in_a_repeat": 6, "repeat_A": {"[001]": 4.23, "[1-50]": 10.79}, "highest_hop": 5, "migration_barrier_eV": {"r²SCAN": 9.41, "PBEsol": 9.26, "RPBE": 8.6}}}], "result": {"in the perfect crystal": {"migration_barrier_eV": {"r²SCAN": 2.81, "PBEsol": 2.86, "RPBE": 2.58}}, "along [001]": {"migration_barrier_eV": {"r²SCAN": 0.1, "PBEsol": 0.1, "RPBE": 0.11}}, "along [1-50]": {"migration_barrier_eV": {"r²SCAN": 9.41, "PBEsol": 9.26, "RPBE": 8.6}}, "segregation_energy_eV_negative_if_bound": {"r²SCAN": -10.95, "PBEsol": -10.38, "RPBE": -9.92}, "easiest_top_over_the_lowest_state_in_the_perfect_crystal_eV": {"r²SCAN": -10.86, "PBEsol": -10.28, "RPBE": -9.81}, "easiest_direction_less_the_perfect_crystal_eV": {"r²SCAN": -2.72, "PBEsol": -2.76, "RPBE": -2.47}, "agreement": "The methods agree on the sign. In r²SCAN, PBEsol and RPBE the migration barrier is lower along the boundary. They span 0.29 eV, or 11% of the largest.", "with_the_segregation_energy_counted": {"about": "That difference plus the segregation energy is the change in the activation energy of the flux that this defect carries, while it's dilute and in equilibrium with the perfect crystal. A strongly bound one soon fills its sites, and then gains less. Another defect may carry more.", "easiest_direction_less_the_perfect_crystal_eV": {"r²SCAN": -13.67, "PBEsol": -13.14, "RPBE": -12.38}, "agreement": "The methods agree on the sign. In r²SCAN, PBEsol and RPBE that flux has a lower activation energy along the boundary. They span 1.29 eV, or 9% of the largest."}, "log10_rates": {"about": "The common logarithm of (kT/h) exp(−E/kT), per second, with that migration barrier as E. The prefactor is assumed, and entropies and correlation are left out, so it may be off by a few powers of ten. It's for a defect that is already there.", "at_100_C": {"easiest direction": {"r²SCAN": 11.5, "PBEsol": 11.5, "RPBE": 11.4, "spread": 0.1}, "perfect crystal": {"r²SCAN": -25.1, "PBEsol": -25.7, "RPBE": -22.0, "spread": 3.7}}, "at_400_C": {"easiest direction": {"r²SCAN": 12.4, "PBEsol": 12.4, "RPBE": 12.3, "spread": 0.1}, "perfect crystal": {"r²SCAN": -7.9, "PBEsol": -8.3, "RPBE": -6.2, "spread": 2.1}}}}, "structures": {"of": "Cl as an interstitial, at the boundary, relaxed in r²SCAN", "cell_A": [[8.4644, 0.0, 0.0], [4.2322, 10.79, 0.0], [0.0, 0.0, 26.5496]], "boundary_at_z_A": 13.27, "symbols": "N Ti N Ti N Ti Ti N Ti N Ti N N Ti N Ti N Ti Ti N Ti N Ti N N Ti N Ti Ti N N Ti N Ti N Ti N Ti Ti N Ti N Ti N Ti N N Ti N Ti N Ti N Ti N Ti Ti N Ti N Ti N Ti N N Ti Ti N Ti N Ti N Ti N Ti N N Ti N Ti N Ti N Ti N Ti Ti N N Ti N Ti N Ti N Ti Ti N Ti N Ti N Ti N N Ti N Ti N Ti N Ti N Ti Ti N Ti N Ti N Ti N N Ti Ti N Ti N N Ti N Ti Ti N N Ti N Ti N Ti N Ti Ti N Ti N Ti N Ti N N Ti N Ti N Ti N Ti N Ti Ti N Ti N Ti N Ti N N Ti Ti N Ti N Ti N Ti N Ti N N Ti N Ti N Ti N Ti N Ti Ti N N Ti N Ti N Ti N Ti Ti N Ti N Ti N Ti N N Ti N Ti N Ti N Ti N Ti Ti N Ti N Ti N Ti N N Ti Ti N Ti N Cl", "lowest_form_A": [[1.06, 7.42, 0.96], [3.17, 7.29, 0.97], [3.17, 5.31, 1.12], [1.06, 5.28, 1.25], [1.06, 3.24, 1.57], [3.17, 3.27, 1.74], [1.06, 3.27, 24.81], [3.17, 3.24, 24.98], [3.17, 5.28, 25.3], [1.06, 5.31, 25.43], [1.06, 7.29, 25.58], [3.17, 7.42, 25.59], [5.29, 7.42, 0.96], [7.41, 7.29, 0.97], [7.41, 5.31, 1.12], [5.29, 5.28, 1.25], [5.29, 3.24, 1.57], [7.41, 3.27, 1.74], [5.29, 3.27, 24.81], [7.41, 3.24, 24.98], [7.41, 5.28, 25.3], [5.29, 5.31, 25.43], [5.29, 7.29, 25.58], [7.41, 7.42, 25.59], [3.17, 1.22, 2.01], [1.06, 1.25, 2.18], [1.06, 9.99, 2.48], [3.17, 10.05, 2.6], [1.06, 7.97, 2.87], [3.17, 7.91, 2.92], [1.06, 5.79, 3.28], [3.17, 5.79, 3.33], [3.17, 3.71, 3.69], [1.06, 3.73, 3.73], [1.06, 1.64, 4.12], [3.17, 1.66, 4.16], [3.17, 10.37, 4.55], [1.06, 10.36, 4.59], [3.17, 8.28, 4.95], [1.06, 8.29, 4.98], [1.06, 6.2, 5.35], [3.18, 6.21, 5.4], [3.17, 4.12, 5.77], [1.06, 4.14, 5.81], [1.06, 2.06, 6.18], [3.17, 2.06, 6.22], [1.06, -0.02, 6.62], [3.17, -0.02, 6.62], [3.17, 8.68, 7.02], [1.06, 8.69, 7.06], [1.06, 6.61, 7.44], [3.18, 6.61, 7.48], [3.17, 4.54, 7.86], [1.05, 4.54, 7.91], [1.06, 2.46, 8.28], [3.17, 2.48, 8.31], [1.04, 0.4, 8.65], [3.17, 0.39, 8.68], [3.17, 9.1, 9.07], [1.06, 9.1, 9.11], [1.06, 7.02, 9.52], [3.18, 7.04, 9.55], [3.17, 4.96, 9.93], [1.06, 4.96, 9.98], [3.17, 2.84, 10.36], [1.06, 2.79, 10.41], [3.17, 0.7, 10.64], [1.07, 0.76, 10.73], [1.06, 9.5, 11.05], [3.17, 9.48, 11.13], [3.18, 7.48, 11.5], [1.06, 7.53, 11.68], [1.04, 5.5, 12.01], [3.18, 5.46, 12.14], [3.18, 3.49, 12.32], [1.06, 3.35, 12.33], [3.17, 3.41, 14.26], [1.05, 3.55, 14.26], [1.06, 5.52, 14.4], [3.18, 5.55, 14.53], [3.18, 7.59, 14.86], [1.06, 7.56, 15.03], [1.06, 9.61, 15.32], [3.18, 9.59, 15.47], [3.17, 0.83, 15.78], [1.05, 0.77, 15.92], [3.17, 2.85, 16.16], [1.06, 2.91, 16.21], [3.17, 5.03, 16.57], [1.06, 5.03, 16.63], [1.06, 7.1, 16.98], [3.17, 7.09, 17.02], [3.17, 9.17, 17.43], [1.06, 9.15, 17.45], [1.06, 0.44, 17.88], [3.17, 0.45, 17.9], [1.06, 2.53, 18.25], [3.17, 2.52, 18.28], [3.17, 4.6, 18.64], [1.06, 4.6, 18.7], [1.06, 6.67, 19.06], [3.17, 6.66, 19.1], [3.17, 8.73, 19.48], [1.06, 8.73, 19.52], [3.17, 0.02, 19.93], [1.06, 0.02, 19.93], [1.06, 2.11, 20.33], [3.17, 2.1, 20.37], [3.17, 4.18, 20.74], [1.06, 4.17, 20.79], [1.06, 6.25, 21.15], [3.17, 6.24, 21.2], [3.18, 8.32, 21.57], [1.06, 8.31, 21.6], [3.17, 10.38, 21.96], [1.06, 10.4, 21.99], [1.06, 1.69, 22.4], [3.17, 1.67, 22.43], [3.17, 3.75, 22.82], [1.06, 3.74, 22.86], [1.06, 5.81, 23.22], [3.17, 5.81, 23.27], [1.06, 7.93, 23.64], [3.17, 7.98, 23.69], [1.06, 10.07, 23.95], [3.18, 10.01, 24.07], [3.17, 1.26, 24.37], [1.06, 1.23, 24.54], [7.41, 1.22, 2.01], [5.29, 1.25, 2.18], [5.29, 9.99, 2.48], [7.41, 10.05, 2.6], [5.29, 7.97, 2.87], [7.41, 7.91, 2.92], [5.29, 5.79, 3.28], [7.41, 5.79, 3.33], [7.41, 3.71, 3.69], [5.29, 3.73, 3.73], [5.29, 1.64, 4.12], [7.41, 1.66, 4.16], [7.41, 10.37, 4.56], [5.29, 10.36, 4.59], [7.41, 8.28, 4.95], [5.29, 8.29, 4.98], [5.29, 6.2, 5.35], [7.41, 6.21, 5.4], [7.41, 4.13, 5.76], [5.29, 4.14, 5.81], [5.29, 2.06, 6.18], [7.41, 2.07, 6.22], [5.29, -0.02, 6.62], [7.41, -0.02, 6.61], [7.41, 8.68, 7.03], [5.29, 8.69, 7.06], [5.29, 6.61, 7.44], [7.41, 6.62, 7.49], [7.41, 4.54, 7.87], [5.3, 4.54, 7.91], [5.29, 2.46, 8.28], [7.41, 2.46, 8.31], [5.31, 0.4, 8.65], [7.41, 0.38, 8.66], [7.41, 9.09, 9.09], [5.29, 9.1, 9.11], [5.29, 7.02, 9.52], [7.41, 7.04, 9.56], [7.41, 4.95, 9.96], [5.29, 4.96, 9.98], [7.41, 2.84, 10.35], [5.28, 2.79, 10.41], [7.41, 0.7, 10.69], [5.28, 0.76, 10.73], [5.29, 9.5, 11.05], [7.41, 9.54, 11.23], [7.41, 7.49, 11.51], [5.29, 7.53, 11.68], [5.31, 5.5, 12.01], [7.41, 5.46, 12.15], [7.41, 3.4, 12.34], [5.29, 3.36, 12.33], [7.41, 3.5, 14.3], [5.3, 3.55, 14.26], [5.29, 5.52, 14.4], [7.41, 5.56, 14.52], [7.41, 7.6, 14.86], [5.29, 7.56, 15.03], [5.29, 9.61, 15.32], [7.41, 9.58, 15.48], [7.41, 0.84, 15.89], [5.3, 0.77, 15.92], [7.41, 2.86, 16.18], [5.29, 2.91, 16.21], [7.41, 5.04, 16.58], [5.29, 5.03, 16.63], [5.29, 7.1, 16.98], [7.41, 7.09, 17.03], [7.41, 9.17, 17.42], [5.29, 9.15, 17.45], [5.29, 0.44, 17.88], [7.41, 0.45, 17.92], [5.29, 2.53, 18.25], [7.41, 2.52, 18.3], [7.41, 4.6, 18.66], [5.29, 4.6, 18.7], [5.29, 6.67, 19.06], [7.41, 6.66, 19.1], [7.41, 8.73, 19.48], [5.29, 8.73, 19.52], [7.41, 0.02, 19.94], [5.29, 0.02, 19.93], [5.29, 2.11, 20.33], [7.41, 2.11, 20.38], [7.41, 4.18, 20.74], [5.29, 4.17, 20.79], [5.29, 6.25, 21.15], [7.41, 6.24, 21.2], [7.41, 8.32, 21.56], [5.29, 8.31, 21.6], [7.41, 10.38, 21.96], [5.29, 10.4, 21.99], [5.29, 1.69, 22.4], [7.41, 1.67, 22.43], [7.41, 3.75, 22.82], [5.29, 3.74, 22.86], [5.29, 5.81, 23.22], [7.41, 5.81, 23.27], [5.29, 7.93, 23.64], [7.41, 7.98, 23.68], [5.29, 10.07, 23.95], [7.41, 10.01, 24.07], [7.41, 1.26, 24.37], [5.29, 1.23, 24.54], [3.17, 11.65, 13.09]], "top_of_the_easiest_route_A": [[1.06, 7.42, 0.96], [3.17, 7.29, 0.97], [3.17, 5.31, 1.12], [1.06, 5.28, 1.25], [1.06, 3.24, 1.57], [3.17, 3.27, 1.74], [1.06, 3.27, 24.81], [3.17, 3.24, 24.98], [3.17, 5.28, 25.3], [1.06, 5.31, 25.43], [1.06, 7.29, 25.58], [3.17, 7.42, 25.59], [5.29, 7.42, 0.96], [7.41, 7.29, 0.97], [7.41, 5.31, 1.12], [5.29, 5.28, 1.25], [5.29, 3.24, 1.57], [7.41, 3.27, 1.74], [5.29, 3.27, 24.81], [7.41, 3.24, 24.98], [7.41, 5.28, 25.3], [5.29, 5.31, 25.43], [5.29, 7.29, 25.58], [7.41, 7.42, 25.59], [3.18, 1.23, 2.01], [1.06, 1.26, 2.18], [1.06, 10.01, 2.48], [3.18, 10.06, 2.6], [1.06, 7.98, 2.87], [3.18, 7.92, 2.91], [1.06, 5.8, 3.28], [3.18, 5.8, 3.33], [3.18, 3.73, 3.69], [1.06, 3.75, 3.73], [1.06, 1.66, 4.12], [3.18, 1.68, 4.16], [3.18, 10.39, 4.56], [1.06, 10.38, 4.59], [3.18, 8.3, 4.95], [1.06, 8.32, 4.99], [1.06, 6.23, 5.35], [3.18, 6.24, 5.4], [3.18, 4.16, 5.76], [1.06, 4.17, 5.81], [1.06, 2.1, 6.17], [3.18, 2.1, 6.22], [1.06, 0.01, 6.61], [3.18, 0.01, 6.62], [3.18, 8.72, 7.03], [1.06, 8.72, 7.07], [1.06, 6.65, 7.45], [3.18, 6.66, 7.49], [3.18, 4.58, 7.86], [1.06, 4.59, 7.9], [1.07, 2.51, 8.26], [3.18, 2.52, 8.3], [1.07, 0.43, 8.63], [3.19, 0.43, 8.68], [3.19, 9.14, 9.09], [1.06, 9.15, 9.13], [1.06, 7.08, 9.53], [3.18, 7.09, 9.56], [3.18, 5.01, 9.93], [1.06, 5.02, 9.98], [3.19, 2.89, 10.34], [1.07, 2.85, 10.38], [3.19, 0.75, 10.63], [1.09, 0.83, 10.64], [1.06, 9.56, 11.06], [3.17, 9.57, 11.19], [3.18, 7.54, 11.52], [1.06, 7.58, 11.69], [1.06, 5.54, 12.02], [3.18, 5.5, 12.14], [3.18, 3.53, 12.3], [1.07, 3.44, 12.28], [3.17, 3.36, 14.22], [1.04, 3.47, 14.22], [1.06, 5.47, 14.4], [3.16, 5.51, 14.54], [3.18, 7.54, 14.86], [1.06, 7.5, 15.03], [1.06, 9.56, 15.31], [3.18, 9.53, 15.47], [3.16, 0.77, 15.77], [1.03, 0.71, 15.84], [3.16, 2.8, 16.14], [1.05, 2.85, 16.19], [3.17, 4.98, 16.56], [1.05, 4.98, 16.61], [1.05, 7.05, 16.98], [3.17, 7.04, 17.02], [3.17, 9.12, 17.43], [1.06, 9.1, 17.46], [1.05, 0.39, 17.87], [3.15, 0.41, 17.89], [1.05, 2.48, 18.23], [3.16, 2.47, 18.27], [3.16, 4.56, 18.64], [1.05, 4.55, 18.68], [1.05, 6.63, 19.06], [3.17, 6.62, 19.1], [3.17, 8.7, 19.48], [1.05, 8.7, 19.52], [3.17, -0.01, 19.92], [1.05, -0.01, 19.93], [1.05, 2.08, 20.32], [3.17, 2.07, 20.37], [3.17, 4.15, 20.74], [1.05, 4.13, 20.78], [1.05, 6.22, 21.15], [3.17, 6.21, 21.2], [3.17, 8.3, 21.57], [1.06, 8.28, 21.6], [3.17, 10.36, 21.96], [1.05, 10.37, 21.99], [1.06, 1.67, 22.39], [3.17, 1.65, 22.42], [3.17, 3.73, 22.82], [1.06, 3.72, 22.86], [1.06, 5.79, 23.22], [3.17, 5.79, 23.27], [1.06, 7.91, 23.63], [3.17, 7.97, 23.68], [1.06, 10.06, 23.95], [3.17, 10.0, 24.07], [3.17, 1.25, 24.37], [1.06, 1.22, 24.54], [7.41, 1.23, 2.01], [5.29, 1.26, 2.18], [5.29, 10.01, 2.48], [7.41, 10.06, 2.6], [5.29, 7.98, 2.87], [7.41, 7.92, 2.92], [5.29, 5.8, 3.28], [7.41, 5.8, 3.33], [7.41, 3.73, 3.69], [5.29, 3.75, 3.73], [5.29, 1.66, 4.12], [7.41, 1.68, 4.16], [7.41, 10.39, 4.56], [5.29, 10.38, 4.59], [7.41, 8.3, 4.95], [5.3, 8.31, 4.98], [5.3, 6.23, 5.35], [7.41, 6.24, 5.4], [7.41, 4.16, 5.76], [5.3, 4.17, 5.81], [5.3, 2.09, 6.18], [7.41, 2.1, 6.22], [5.3, 0.01, 6.62], [7.41, 0.01, 6.62], [7.41, 8.72, 7.03], [5.3, 8.72, 7.07], [5.3, 6.65, 7.45], [7.41, 6.66, 7.5], [7.41, 4.58, 7.86], [5.3, 4.59, 7.91], [5.3, 2.5, 8.27], [7.41, 2.52, 8.31], [5.31, 0.44, 8.66], [7.42, 0.43, 8.68], [7.4, 9.14, 9.1], [5.3, 9.16, 9.13], [5.3, 7.08, 9.54], [7.41, 7.09, 9.57], [7.41, 5.01, 9.93], [5.3, 5.02, 9.98], [7.42, 2.89, 10.35], [5.3, 2.83, 10.4], [7.43, 0.75, 10.66], [5.3, 0.81, 10.77], [5.29, 9.59, 11.11], [7.41, 9.6, 11.24], [7.41, 7.54, 11.53], [5.29, 7.58, 11.7], [5.3, 5.54, 12.02], [7.41, 5.5, 12.15], [7.42, 3.52, 12.3], [5.3, 3.4, 12.3], [7.4, 3.38, 14.24], [5.29, 3.5, 14.24], [5.29, 5.47, 14.41], [7.41, 5.51, 14.54], [7.4, 7.54, 14.86], [5.29, 7.5, 15.04], [5.3, 9.49, 15.43], [7.4, 9.51, 15.49], [7.36, 0.78, 15.87], [5.28, 0.71, 15.91], [7.39, 2.81, 16.15], [5.28, 2.86, 16.19], [7.4, 4.98, 16.57], [5.28, 4.97, 16.62], [5.28, 7.05, 17.0], [7.4, 7.04, 17.03], [7.4, 9.12, 17.43], [5.28, 9.11, 17.48], [5.28, 0.4, 17.87], [7.41, 0.41, 17.91], [5.28, 2.49, 18.24], [7.4, 2.48, 18.28], [7.4, 4.56, 18.64], [5.28, 4.55, 18.69], [5.28, 6.62, 19.07], [7.4, 6.62, 19.1], [7.4, 8.7, 19.48], [5.28, 8.69, 19.53], [7.4, -0.01, 19.93], [5.28, -0.01, 19.93], [5.28, 2.07, 20.33], [7.4, 2.07, 20.37], [7.4, 4.15, 20.74], [5.28, 4.13, 20.78], [5.29, 6.22, 21.15], [7.4, 6.21, 21.2], [7.4, 8.3, 21.57], [5.29, 8.29, 21.6], [7.4, 10.36, 21.96], [5.29, 10.37, 21.99], [5.28, 1.67, 22.39], [7.4, 1.65, 22.43], [7.4, 3.73, 22.82], [5.29, 3.72, 22.86], [5.29, 5.79, 23.22], [7.4, 5.79, 23.27], [5.29, 7.91, 23.64], [7.4, 7.97, 23.68], [5.29, 10.06, 23.95], [7.4, 10.0, 24.07], [7.4, 1.25, 24.37], [5.29, 1.22, 24.54], [4.58, 11.33, 13.34]]}, "notes_on_the_results": {"doubts": ["For Cl as an interstitial, at the boundary: its route along [1-50] passes a form with an atom on another element's site, and such routes weren't sought systematically.", "For Cl as an interstitial, at the boundary: its highest hop along [1-50] moves 4 atoms at once, by 10.0 Å in all, in a cell only 8.5 Å wide, so its barrier may depend on that width.", "For Cl as an interstitial, in the perfect crystal: its lowest form has an atom on another element's site, and might come apart. Such forms weren't sought systematically, so other cells may have one that was missed. In r²SCAN, at the relaxations' settings, it lies 2.63 eV under the lowest relaxed form with none, from which its barriers would be that much lower.", "For Cl as an interstitial, in the perfect crystal: its route in any direction passes a form with an atom on another element's site, and such routes weren't sought systematically.", "For Cl as an interstitial, in the perfect crystal: its lowest form also has N of the clean cell over 0.7 Å from any site, as when the guest pushes an atom aside or takes its place."]}, "run_times": ["search for forms and paths on the learned potential PET-MAD (233 atoms): 11,135 s on 16 vCPUs (Intel Xeon).", "r²SCAN relaxations of forms, paths and saddles in the DFT code, 15 runs (233 atoms): 13 to 225 s each on one H100.", "force constants on the learned potential PET-MAD, from which DFT's optimiser starts, 8 runs (233 atoms): 67 to 485 s each on 8 vCPUs (AMD EPYC, Intel Xeon).", "search for forms and paths on the learned potential PET-MAD, 27 runs (129 to 233 atoms): 9 to 8,244 s each on 8 vCPUs (AMD EPYC, Intel Xeon).", "r²SCAN single point, with a search for lower electronic states, in the DFT code, 22 runs (129 to 433 atoms): 29 to 141 s each on one H100.", "PBEsol stresses of the perfect crystal, for its lattice, in the DFT code (2 atoms): 5 s on 16 vCPUs (AMD EPYC).", "PBEsol single point, with a search for lower electronic states, in the DFT code, 6 runs (129 to 233 atoms): 21 to 49 s each on one H100.", "RPBE stresses of the perfect crystal, for its lattice, in the DFT code (2 atoms): 5 s on 16 vCPUs (AMD EPYC).", "RPBE single point, with a search for lower electronic states, in the DFT code, 6 runs (129 to 233 atoms): 19 to 57 s each on one H100.", "r²SCAN single point, with a search for lower electronic states, in the DFT code (232 atoms): 71 s on one H200.", "r²SCAN relaxations of forms, paths and saddles in the DFT code, 20 runs (129 atoms): 232 to 2,541 s each on 8 vCPUs (AMD EPYC 9755).", "r²SCAN single point, with a search for lower electronic states, in the DFT code (128 atoms): 316 s on 16 vCPUs (AMD EPYC).", "PBEsol single point, with a search for lower electronic states, in the DFT code (128 atoms): 151 s on 16 vCPUs (AMD EPYC).", "RPBE single point, with a search for lower electronic states, in the DFT code (128 atoms): 141 s on 16 vCPUs (AMD EPYC).", "r²SCAN relaxation (129 atoms): 201 s on 8 vCPUs (AMD EPYC 9755).", "r²SCAN relaxation (433 atoms): 24 s on one H100."]}